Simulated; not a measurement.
{"formula": "InGa2AlO6", "space_group": "C2/c", "property": "electronic permittivity and Born charges", "method": {"name": "HSE06 perturbation theory, with the ions held, on the structure from r²SCAN", "program": "dft", "known_error": "In our tests of HSE06 on 19 crystals without moments, the electronic permittivity was typically 2% from the measured one, and at worst 35% too low."}, "notes": ["Those differ slightly, which adds to the error of any difference between the runs, and can by itself fail a check.", "The indices and the reflectance, at normal incidence, hold well below the gap and above the vibrations, and the polarisability is by Clausius and Mossotti's relation. A single permittivity is a mean over directions, and the single index and the reflectance follow from the mean electronic permittivity. The principal indices are listed lowest first, and the birefringence is their spread.", "Tensors have x along a and y in the plane of a and b, and a Born tensor is that of the atom at its site's listed position, with a row for each direction of the field. An element's sites are numbered in the structure's order.", "The structure's stability wasn't tested in HSE06.", "The remaining notes are on the crystal's structure and ground state.", "The gap in r²SCAN is typically 20 to 30% too narrow, by our tests."], "caution": "Some of these results are doubtful; see the notes after them.", "structure": {"cell": {"a": 9.428, "b": 8.991, "c": 5.25, "beta": 98.16}, "sites": [["In", "4e", 0, 0.0942, 0.25], ["Ga", "8f", 0.1839, 0.4078, 0.2956], ["Al", "4e", 0, 0.7224, 0.25], ["O", "8f", 0.1054, 0.2638, 0.0769], ["O", "8f", 0.1162, 0.102, 0.6391], ["O", "8f", 0.1315, 0.4135, 0.6269]], "relaxed_in": "r²SCAN", "starting_structure": "a calculated one from the Alexandria database"}, "values": {"electronic_permittivity": 3.5, "refractive_index": 1.87, "principal_refractive_indices": [1.839, 1.882, 1.888], "birefringence": 0.048, "reflectance_below_the_gap": 0.092, "electronic_polarisability_Å3_per_formula_unit": 11.9, "electronic_permittivity_tensor": [[3.38, 0, 0.02], [0, 3.54, 0], [0.02, 0, 3.56]], "born_charges_e": [{"site": "In", "mean": 3.25, "tensor": [[2.89, 0, 0], [0, 3.52, 0], [0.01, 0, 3.34]]}, {"site": "Ga", "mean": 2.89, "tensor": [[3.02, 0.12, 0.15], [0.05, 2.75, 0.21], [0.13, -0.13, 2.91]]}, {"site": "Al", "mean": 3.17, "tensor": [[2.95, 0, -0.22], [0, 3.23, 0], [-0.06, 0, 3.34]]}, {"site": "O1", "mean": -1.97, "tensor": [[-1.69, -0.41, -0.21], [-0.37, -2.07, -0.18], [-0.25, -0.06, -2.15]]}, {"site": "O2", "mean": -2.13, "tensor": [[-2.44, -0.03, -0.17], [0.05, -1.99, 0.04], [-0.12, 0.06, -1.96]]}, {"site": "O3", "mean": -2.0, "tensor": [[-1.8, -0.31, 0.33], [-0.35, -2.06, -0.19], [0.27, -0.25, -2.14]]}]}, "ground_state": {"method": "r²SCAN", "program": "dft", "energy_above_hull_meV_per_atom": 38, "magnetic_order": "none"}, "notes_on_the_results": {"notes": ["The field's k-mesh was a little too coarse. So HSE06's response is corrected by two thirds of the change that r²SCAN shows from that mesh to a converged one, since HSE06's electronic permittivity changed by about that share in our tests. Uncorrected, the mean electronic permittivity is 3.48."]}, "run_times": {"this_property": ["HSE06 single point (20 atoms, 24 k-points): 18 s on 16 vCPUs (AMD EPYC).", "HSE06 DFPT permittivity and Born charges with their ground state (20 atoms, 24 k-points): 13 min on 16 vCPUs (AMD EPYC).", "r²SCAN DFPT permittivity and Born charges with their ground state (20 atoms, 24 k-points): 52 s on 16 vCPUs (AMD EPYC).", "r²SCAN DFPT permittivity and Born charges with their ground state (20 atoms, 64 k-points, further k-points of its own for the field's response): 20 s on 16 vCPUs (AMD EPYC).", "Together these used 4.0 vCPU-hours."]}}